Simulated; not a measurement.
{"formula": "Mg4Pd5Sn", "space_group": "P4/mmm", "property": "Bader charges", "method": {"name": "r²SCAN, with Bader's analysis of the density", "program": "our DFT code", "known_error": "In our tests on over 100 crystals, our DFT code's and VASP's mean charges of an element differed by 0.01 e in the median, and by about 0.3 e at most, in perchlorates, where our DFT code's match a calculation with all the electrons."}, "notes": ["Sites are numbered by element in the order of the structure's list, and are given only where an element's atoms differ by 0.05 e or more.", "A Bader charge is not an oxidation state: in a salt it's usually smaller, and in an alloy it also counts how the atoms share the space.", "Our own script averages the atoms' charges, and gives any maximum of the density on a bond between two like atoms of a non-metal or metalloid to those atoms.", "Electrons between the atoms, as in an electride, count as an atom's unless the density has a maximum there.", "The values leave out spin–orbit coupling."], "structure": {"cell": {"a": 3.21, "c": 15.758}, "sites": [["Mg", "2g", 0, 0, 0.0978], ["Mg", "2g", 0, 0, 0.2932], ["Pd", "1c", 0.5, 0.5, 0], ["Pd", "2h", 0.5, 0.5, 0.1948], ["Pd", "2h", 0.5, 0.5, 0.394], ["Sn", "1b", 0, 0, 0.5]], "relaxed_in": "r²SCAN", "starting_structure": "a calculated one from the Alexandria database"}, "values": {"mean_charges_e": {"Mg": 1.58, "Pd": -1.37, "Sn": 0.5}, "charges_of_unlike_sites_e": {"Pd1": -1.58, "Pd2": -1.61, "Pd3": -1.02}, "mean_basin_volumes_Å3": {"Mg": 5.6, "Pd": 24.5, "Sn": 17.7}}, "ground_state": {"method": "r²SCAN", "program": "our DFT code", "energy_above_hull_meV_per_atom": 55, "magnetic_order": "none"}, "run_times": {"this_property": ["Our DFT code, r²SCAN single point with Bader charges (10 atoms, 512 k-points): 23 s on 4 vCPUs (AMD EPYC)."]}}